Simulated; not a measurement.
{"material": "amorphous Sb₁₄Si₁₀Te₆₁Se₁₅", "family": "infrared chalcogenide glasses", "design": {"base": "Te", "second": "Si", "second_percent": 10, "third": "Sb", "third_percent": 14, "fourth": "Se", "fourth_percent": 15}, "nominal_atomic_percent": {"Sb": 14.0, "Se": 15.0, "Si": 10.0, "Te": 61.0}, "method": "One cell of this glass, which learned potentials quenched from the melt and DFT then relaxed. One cell's values scatter about the glass's. The melts were cooled under a load, which was chosen to bring six trial glasses near their measured densities. So fast a quench leaves more disorder than a real glass has, and the composition may really crystallise or unmix. VASP then calculated the cells in r²SCAN+rVV10 at one k-point, without spin. A cell counts as relaxed if no force is over 0.15 eV/Å. A learned potential proposes how the ions follow a strain or a field, and directions in which it slides are pinned. That can leave one cell's modulus a fifth too high. The moduli are Voigt's averages, an upper bound. Neighbours are counted within 0.4 Å of the sum of their covalent radii but not across four-membered rings, and their means are over the atoms. The mean bond length averages each kind of bond's median. The formation energy is from the elements' crystals and molecules, whose runs had their own cutoff and k-meshes, with no correction. The electrons' responses are plain r²SCAN's. The spectrum is of independent electrons on a finer mesh, with the empty bands raised by HSE06's shift. Tauc's line is fitted where α is 100,000 to 400,000 per cm. The index is at 1550 nm, from that spectrum alone. The index leaves out the defects' absorption, below the Tauc gap or under 0.25 eV in r²SCAN. A nearly gapless cell's index can be a fifth from the others'.", "check_against_measurements": {"summary": "Against measurements on chalcogenide films and glasses, this method's mean error, and its root-mean-square error in a change, were: density 3% low and 4% (32 cases, and 1 with no value); Young's modulus 14% low and 20% (32 cases); index 7% high and 11% (18 cases); dielectric constant κ 4% high and 24% (8 cases, and 2 with no value); Tauc gap 22% low and 29% (27 cases). Over amorphous materials of all sorts, they were 1% high and 2% for 50 bond lengths, and 1% high and 13% for 53 coordination numbers. Between like materials the Tauc gap did no better than predicting no change. There were too few cases to judge dielectric constant κ. No formation energy or thermal conductivity was compared.", "properties": {"density": {"bar": "met", "least_change_taken_as_resolved": "10%"}, "Young's modulus": {"bar": "missed, with an error in a change of 20%, against a bar of 13% and 44% for predicting no change", "least_change_taken_as_resolved": "22%"}, "refractive index": {"bar": "missed, with an error in a change of 11%, against a bar of 3.5% and 22% for predicting no change", "least_change_taken_as_resolved": "13%"}, "mean bond length": {"bar": "missed, with an error in a change of 2.7% among films, against a bar of 2% and 22% for predicting no change", "least_change_taken_as_resolved": "4%"}, "mean coordination number": {"bar": "missed, with an error in a change of 13% (15% among films), against a bar of 10% and 69% for predicting no change", "least_change_taken_as_resolved": "17%"}}, "failed": {"Tauc gap, between like materials": "an error in a change of 29%, against a bar of 9% and 24% for predicting no change"}}, "atoms_in_the_cell": {"Sb": 14, "Se": 15, "Si": 10, "Te": 61}, "density_g_per_cm3": 5.272, "youngs_modulus_gpa": 18.944, "mean_coordination": 2.44, "mean_bond_length_angstrom": 2.694, "formation_energy_ev_per_atom": -0.034, "bulk_modulus_gpa": 16.445, "shear_modulus_gpa": 7.242, "failures": [], "structure_from_the_learned_potential": {"cubic_cell_side_angstrom": 14.996, "positions_angstrom": {"Sb": [[7.14, 11.577, 7.975], [1.938, 11.96, 13.751], [5.616, 1.447, 7.526], [11.195, 5.711, 8.247], [12.612, 12.144, 14.5], [12.887, 12.056, 4.01], [4.214, 13.427, 2.643], [5.369, 5.303, 13.906], [10.857, 11.308, 9.123], [7.452, 6.06, 6.871], [8.882, 14.028, 13.708], [3.861, 1.392, 14.272], [3.452, 12.823, 6.675], [5.558, 8.848, 11.495]], "Se": [[1.788, 6.168, 7.138], [13.293, 7.467, 7.915], [10.926, 4.489, 14.33], [7.692, 10.077, 2.06], [3.664, 11.032, 1.659], [11.436, 14.127, 1.011], [0.326, 9.801, 2.182], [14.515, 6.701, 4.247], [13.032, 9.746, 5.182], [7.651, 13.616, 11.496], [3.348, 6.553, 3.783], [9.412, 11.435, 13.808], [12.867, 4.87, 2.194], [1.576, 3.609, 4.222], [1.748, 13.048, 3.943]], "Si": [[1.52, 5.79, 4.889], [9.451, 11.152, 1.059], [6.931, 8.931, 0.204], [14.958, 8.932, 4.27], [9.741, 13.149, 2.169], [14.684, 5.644, 7.942], [3.364, 4.38, 2.961], [2.034, 10.91, 3.247], [10.682, 4.609, 1.621], [13.108, 4.151, 0.046]], "Te": [[0.109, 13.189, 0.508], [14.718, 5.559, 13.772], [0.207, 2.11, 8.256], [14.27, 1.213, 2.619], [7.717, 14.527, 2.538], [10.318, 5.674, 5.03], [3.634, 0.512, 5.76], [5.869, 10.592, 13.681], [9.108, 7.691, 8.678], [9.799, 2.331, 2.285], [2.58, 0.555, 1.576], [8.865, 3.437, 8.387], [13.934, 8.696, 10.662], [13.795, 1.718, 14.942], [2.76, 1.183, 10.349], [11.221, 13.916, 11.564], [0.656, 12.61, 11.246], [5.014, 13.172, 9.09], [13.615, 11.623, 8.439], [2.129, 9.542, 5.375], [12.916, 13.64, 6.627], [1.459, 1.933, 12.689], [2.911, 4.242, 0.502], [3.573, 3.664, 9.367], [9.047, 7.765, 14.394], [5.391, 6.743, 8.818], [2.176, 7.756, 10.469], [11.238, 9.338, 11.063], [4.004, 13.763, 12.993], [0.417, 0.016, 6.428], [5.607, 3.303, 3.439], [9.265, 6.488, 2.487], [9.249, 3.003, 5.638], [13.555, 3.789, 6.651], [5.145, 9.21, 7.359], [12.632, 3.206, 10.839], [10.446, 1.377, 9.949], [7.881, 10.551, 10.54], [11.879, 1.572, 4.037], [9.834, 9.67, 6.896], [7.589, 6.659, 12.317], [6.095, 13.981, 0.189], [13.906, 14.685, 11.901], [13.187, 7.69, 14.7], [10.153, 12.45, 4.56], [3.317, 10.363, 10.06], [0.266, 4.78, 10.222], [7.256, 3.297, 0.206], [3.273, 7.507, 13.038], [5.231, 7.273, 0.992], [8.531, 2.473, 12.84], [6.699, 8.23, 5.224], [5.856, 4.054, 10.877], [5.165, 3.929, 6.104], [6.579, 1.078, 11.434], [14.5, 9.656, 13.282], [7.726, 0.169, 6.023], [5.544, 11.756, 5.173], [11.179, 5.513, 11.069], [8.87, 14.025, 8.23], [11.783, 10.193, 1.475]]}}, "structure_relaxed_by_dft": {"cubic_cell_side_angstrom": 15.11, "positions_angstrom": {"Sb": [[7.202, 11.811, 8.0], [1.816, 12.07, 13.738], [5.591, 1.417, 7.721], [11.405, 5.804, 8.258], [12.754, 12.058, 14.566], [13.02, 11.883, 3.841], [4.328, 13.592, 2.558], [5.473, 5.244, 14.039], [11.004, 11.399, 9.207], [7.477, 6.367, 6.923], [9.186, 14.1, 13.645], [3.877, 1.409, 14.473], [3.588, 12.948, 6.611], [5.687, 9.003, 11.614]], "Se": [[2.027, 6.197, 7.138], [13.634, 7.416, 8.011], [11.08, 4.496, 14.584], [7.788, 10.068, 1.984], [3.692, 11.16, 1.717], [11.598, 14.08, 0.967], [0.367, 9.898, 2.27], [14.79, 6.7, 4.29], [13.136, 9.652, 5.148], [7.605, 13.761, 11.594], [3.536, 6.573, 3.789], [9.541, 11.49, 13.815], [12.939, 4.865, 2.412], [1.658, 3.649, 4.197], [1.767, 13.147, 4.067]], "Si": [[1.7, 5.826, 4.888], [9.526, 11.183, 0.964], [7.019, 8.987, 0.101], [0.039, 8.948, 4.338], [9.845, 13.153, 2.103], [15.073, 5.646, 8.008], [3.495, 4.381, 3.003], [2.082, 11.037, 3.323], [10.768, 4.621, 1.755], [13.229, 4.111, 0.28]], "Te": [[0.051, 13.22, 0.503], [14.789, 5.421, 13.934], [14.4, 1.71, 8.355], [14.34, 1.069, 2.907], [7.873, 14.591, 2.538], [10.246, 5.835, 5.102], [3.588, 0.6, 5.913], [5.944, 10.746, 13.817], [9.311, 7.828, 8.749], [9.977, 2.298, 2.464], [2.519, 0.462, 1.614], [8.792, 3.643, 8.487], [14.302, 8.903, 10.836], [13.841, 1.668, 0.271], [2.521, 0.919, 10.548], [11.289, 14.127, 11.552], [0.519, 12.977, 11.331], [5.139, 13.496, 9.07], [13.773, 11.595, 8.382], [2.199, 9.605, 5.44], [13.036, 13.491, 6.468], [1.435, 1.916, 12.877], [3.023, 4.274, 0.537], [2.876, 3.4, 9.22], [9.078, 7.77, 14.367], [5.419, 6.878, 8.953], [2.281, 8.171, 10.374], [11.52, 9.435, 11.142], [3.974, 13.84, 13.194], [0.321, 15.009, 6.544], [5.668, 3.217, 3.565], [9.257, 6.478, 2.548], [9.25, 3.085, 5.746], [13.793, 3.851, 6.699], [5.195, 9.516, 7.585], [12.411, 3.024, 11.042], [10.202, 1.552, 10.004], [8.08, 10.847, 10.534], [11.928, 1.613, 4.323], [9.888, 9.835, 6.952], [7.588, 6.704, 12.306], [6.13, 14.091, 0.257], [13.951, 15.005, 12.17], [13.044, 7.547, 14.439], [10.301, 12.377, 4.468], [3.497, 10.723, 10.157], [0.651, 4.856, 10.344], [7.291, 3.347, 0.267], [3.331, 7.61, 12.892], [5.237, 7.341, 0.809], [8.441, 2.592, 12.938], [6.753, 8.663, 5.39], [5.111, 4.238, 10.575], [5.308, 3.943, 6.212], [6.469, 1.08, 11.731], [14.792, 9.484, 13.553], [7.715, 0.363, 6.084], [5.871, 12.142, 5.139], [11.468, 5.596, 11.072], [9.086, 14.151, 8.04], [11.808, 10.083, 1.354]]}}, "run_times": ["melt and quench on a learned NEP in LAMMPS, and an anneal on PET-MAD-S 1.6, 6 runs (100 atoms): 993 to 1,283 s each on 4 vCPUs (AMD EPYC).", "r²SCAN+rVV10 relaxation in VASP, 6 runs (100 atoms): 545 to 3,151 s each on 16 vCPUs (AMD EPYC, Intel Xeon).", "a step, with no result, 4 runs: 89 to 181 s each on 16 vCPUs (AMD EPYC).", "r²SCAN+rVV10 elastic constants in VASP, 6 runs (100 atoms): 919 to 1,625 s each on 16 vCPUs (AMD EPYC, Intel Xeon).", "HSE06 levels in VASP, 4 runs (100 atoms): 198 to 321 s each on 16 vCPUs (AMD EPYC, Intel Xeon).", "r²SCAN optical spectrum in VASP, 4 runs (100 atoms): 484 to 863 s each on 16 vCPUs (AMD EPYC, Intel Xeon)."]}